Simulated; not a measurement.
{"formula": "Ag2MgSiS4", "space_group": "I-42m", "property": "effective masses", "method": {"name": "r²SCAN without spin–orbit coupling or phonons, as the bare bands' conductivity masses, averaged over each edge's carriers at 300 K", "program": "The DFT code and BoltzTraP2 26.3.1", "known_error": "In our tests against HSE06 with spin–orbit coupling, r²SCAN's mean masses were 8% off for the electrons of 12 semiconductors and 13% off for the holes of nine, which were mostly too light."}, "notes": ["A carrier's mass is the harmonic mean over directions.", "The distance to the next band is the least at one k-point, among the states within 0.1 eV of the edge.", "Coordinates of k are in the reciprocal axes of the conventional cell.", "The remaining notes are on the crystal's structure and ground state.", "r²SCAN puts Cu's and Ag's filled d levels too high, so such a compound's gap is typically 0.6 to 1.1 eV too narrow, and can close."], "values": {"electron_mass_mₑ": 0.27, "electron_masses_by_direction_mₑ": {"in the ab plane": 0.26, "along c": 0.29}, "electron_density_of_states_mass_mₑ": 0.26, "effective_density_of_conduction_states_at_300_K_per_cm3": 3.3e+18, "conduction_bottom_at": "Γ", "distance_to_the_next_conduction_band_eV": 1.29, "hole_mass_mₑ": 1.4, "hole_masses_by_direction_mₑ": {"in the ab plane": 0.97, "along c": 30}, "hole_density_of_states_mass_mₑ": 3.1, "effective_density_of_valence_states_at_300_K_per_cm3": 1.4e+20, "valence_top_at": "zone-boundary point k = (0.5, 0.5, 0)", "distance_to_the_next_valence_band_eV": 0.0}, "structure": {"cell": {"a": 5.467, "c": 11.603}, "sites": [["Ag", "4d", 0, 0.5, 0.25], ["Mg", "2a", 0, 0, 0], ["Si", "2b", 0, 0, 0.5], ["S", "8i", 0.2238, 0.2238, 0.3916]], "relaxed_in": "r²SCAN", "starting_structure": "a calculated one, made by putting other elements into a structure from the Materials Project or the Crystallography Open Database and relaxing it with the learned potential PET-OMat"}, "ground_state": {"method": "r²SCAN", "program": "dft", "energy_above_hull_meV_per_atom": 29, "magnetic_order": "none"}, "run_times": {"this_property": ["r²SCAN single point with band energies, 2 runs (8 atoms, 75 k-points): 12 s (bands at 49 k-points) and 14 s (bands at 38 k-points) on 4 vCPUs (AMD EPYC).", "r²SCAN single point with band energies, 4 runs (8 atoms, 75 k-points): from 10 s (bands at 199 k-points) to 18 s (bands at 320 k-points) on 16 vCPUs (AMD EPYC), summing to 48 s.", "BoltzTraP2, band interpolation and Boltzmann transport (8 atoms, 3 bands, 506 irreducible k-points): 15 s on 4 vCPUs (AMD EPYC).", "Together these used 16 vCPU-minutes."]}}